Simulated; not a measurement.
{"formula": "HfTaC", "space_group": "P3m1", "property": "magnetic ground state among collinear orders", "method": {"name": "r²SCAN", "program": "dft", "known_error": "On metals with no moment on V to Ni or in an f shell in our tests, it told rightly whether a magnet has a net moment or is an antiferromagnet in 4 of 7, gave moments to 7 of 18 that have no magnetic order, and made weak magnets' moments several times too large. Its competing phases and elements may have used any of our builds. Put on one zero, their energies agreed within 0.13 meV per atom in nine of ten, but about one magnetic run in fifty ended in another state."}, "notes": ["The moments are spins alone, and a site's is that within a sphere whose radius is about 0.4 of its atom's shortest bond.", "The values with spin–orbit coupling rest on a further run, with no atom moved and the spins started along c. All the others leave it out."], "caution": "Some of these results are doubtful; see the notes after them.", "structure": {"cell": {"a": 3.176, "c": 5.119}, "sites": [["Hf", "1a", 0, 0, 0], ["Ta", "1b", "1/3", "2/3", 0.4996], ["C", "1c", "2/3", "1/3", 0.2633]], "relaxed_in": "r²SCAN", "starting_structure": "a calculated one from the Alexandria database"}, "values": {"magnetic_order": "ferromagnetic", "kind_of_order_is_decided_in_this_method": false, "net_moment_μB_per_formula_unit": 0.36, "magnetisation_T": 0.095, "site_moments_μB": {"Hf": 0.04, "Ta": 0.06}, "spin_polarisation_at_fermi_level_percent": -26, "with_spin_orbit": {"net_spin_moment_μB_per_formula_unit": 0.33}, "without_it_on_the_same_k_points": {"net_spin_moment_μB_per_formula_unit": 0.37}, "list_of_orders": [{"order": "parallel spins", "energy_meV_per_magnetic_atom": 0}, {"order": "no moments", "energy_meV_per_magnetic_atom": 4.8}]}, "ground_state": {"method": "r²SCAN", "program": "dft", "energy_above_hull_meV_per_atom": 78}, "notes_on_the_results": {"notes": ["By their coarse meshes of k-points, the list's energies can be several meV off.", "The polarisation is averaged over about 0.1 eV, and is negative since it favours the minority spin.", "The magnetic order is undecided, since the lowest states are too close to rank with confidence. One of them has no moments, and the values are for another. DFT often gives a metal weak moments that the real one lacks, so this one's may not be real.", "No state is clearly lower than this one, of those found from five collinear starts. The list's distances and energies, per Hf or Ta atom, are from rougher runs with fewer k-points, on the structure relaxed from parallel spins. With the two compared states relaxed and with the full k-points, the best other state lies 1.6 meV per Hf or Ta atom higher. Most of the moment lies outside the spheres of the atoms that count as magnetic, so these energies aren't couplings between those atoms' spins. One rougher run, whose opposed spins are slight within the atomic spheres, ended 0.3 meV per Hf or Ta atom below parallel spins, and isn't counted among the other states."]}}